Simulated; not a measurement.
{"formula": "WTe3", "space_group": "P2_1/c", "property": "one free layer's structure and bands, and the energy to peel it off the crystal", "method": {"name": "r²SCAN+rVV10, with HSE06 for the gap that is marked so", "program": "dft", "known_error": "In our tests its exfoliation energies lay within the wide scatter of measurements for three crystals and 35% under the one measurement for a fourth, the gaps of 11 monolayers were on average a fifth narrower than tunnelling spectra give on a substrate (which itself narrows them), and the ionisation energies of three dichalcogenides were within 0.15 eV of the usual values on a substrate, so that with the narrow gaps their affinities came out 0.4 to 0.6 eV too large, while wide-gap BN's ionisation energy was 1.5 eV too small. Those tests were all without HSE06."}, "notes": ["The layer's other figures leave out spin–orbit coupling.", "The shortest contact between the crystal's layers is Te–Te.", "The layer was relaxed with about 14 Å of vacuum between its images, keeping its symmetry, and wasn't tested for distortions or unstable vibrations. Its cell is converged to about 0.3% by its stress, with any steps made between relaxations in fixed cells.", "The space group and the ground state are the bulk crystal's, as are the sizes of the errors in the later notes, though their warnings about the method hold for the layer too."], "caution": "Some of these results are doubtful; see the notes after them.", "structure": {"free_layer": {"layer_group_in_its_standard_setting": "p2_1/b11", "cell": {"a": 10.85, "b": 11.191, "gamma": 90.0}, "columns": ["element", "x", "y", "height_Å"], "atoms": [["W", 0.2364, 0.509, -0.231], ["W", 0.2636, 0.009, -0.231], ["W", 0.0095, 0.6351, -0.027], ["W", 0.4905, 0.135, -0.027], ["W", 0.5095, 0.8649, 0.027], ["W", 0.9905, 0.365, 0.027], ["W", 0.7364, 0.991, 0.231], ["W", 0.7636, 0.491, 0.231], ["Te", 0.1647, 0.6634, -2.112], ["Te", 0.3353, 0.1635, -2.112], ["Te", 0.1548, 0.3502, -2.065], ["Te", 0.3452, 0.8502, -2.065], ["Te", 0.0642, 0.0045, -2.021], ["Te", 0.4358, 0.5045, -2.021], ["Te", 0.6021, 0.0048, -1.981], ["Te", 0.8979, 0.5048, -1.981], ["Te", 0.6201, 0.3307, -1.281], ["Te", 0.8799, 0.8307, -1.281], ["Te", 0.6274, 0.6697, -1.272], ["Te", 0.8726, 0.1697, -1.272], ["Te", 0.1274, 0.8303, 1.272], ["Te", 0.3726, 0.3303, 1.272], ["Te", 0.1201, 0.1693, 1.281], ["Te", 0.3799, 0.6693, 1.281], ["Te", 0.1021, 0.4952, 1.981], ["Te", 0.3979, 0.9952, 1.981], ["Te", 0.5642, 0.4955, 2.021], ["Te", 0.9358, 0.9956, 2.021], ["Te", 0.6548, 0.1498, 2.065], ["Te", 0.8452, 0.6498, 2.065], ["Te", 0.6647, 0.8366, 2.112], ["Te", 0.8353, 0.3365, 2.112]], "relaxed_in": "r²SCAN+rVV10"}, "bulk_crystal": {"cell": {"a": 8.12, "b": 10.859, "c": 11.233, "beta": 116.13}, "sites": [["W", "4e", 0.0036, -0.0093, 0.1363], ["W", "4e", 0.0311, 0.7369, 0.5186], ["Te", "4e", 0.1752, 0.127, 0.7253], ["Te", "4e", 0.1771, 0.1209, 0.386], ["Te", "4e", 0.2707, 0.1014, 0.0913], ["Te", "4e", 0.2752, 0.5643, 0.0901], ["Te", "4e", 0.2822, 0.6551, 0.4412], ["Te", "4e", 0.2884, 0.6656, 0.7552]], "relaxed_in": "r²SCAN+rVV10", "starting_structure": "a guess, made by putting other elements into another crystal's structure, and relaxing or resizing it with learned potentials"}}, "values": {"exfoliation_energy_meV_per_Å2": 21.6, "exfoliation_energy_meV_per_atom": 82, "layer_band_gap_eV": 0.09, "layer_gap_is_direct": true, "layer_valence_top_at": "S", "layer_conduction_bottom_at": "S", "layer_band_gap_hse06_eV": 0.32, "layer_band_gap_with_spin_orbit_eV": 0.06, "layer_ionisation_energy_eV": 4.58, "layer_electron_affinity_eV": 4.49, "layer_magnetic_order": "none", "layer_thickness_between_outermost_nuclei_Å": 4.22, "layer_strain_when_freed_percent": {"least": -0.4, "greatest": -0.1}, "layer_spacing_in_the_crystal_Å": 7.29, "shortest_contact_between_layers_Å": 3.85}, "ground_state": {"method": "r²SCAN+rVV10", "program": "dft", "energy_above_hull_meV_per_atom": 79, "magnetic_order": "none"}, "notes_on_the_results": {"notes": ["Where the edges lie is less sure than the gap, since other valleys may come close.", "In HSE06, by the DFT code, at the same positions and without spin–orbit coupling, the layer's gap is 0.32 eV, direct or nearly so. The crystal's gap in HSE06 is 0.20 eV.", "In the DFT code's r²SCAN+rVV10, the layer's gap is 0.06 eV with spin–orbit coupling and 0.09 eV without. The gaps alone don't show whether it has inverted the bands. The edges weren't searched for, so the gap with it may be narrower."]}, "run_times": {"this_property": ["r²SCAN+rVV10 single point, 14 runs (32 atoms): from 20 s (9 k-points, cell with vacuum) to 1.7 min (225 k-points) on 16 vCPUs (AMD EPYC), summing to 15 min.", "r²SCAN+rVV10 relaxation in a fixed cell, 4 runs (32 atoms, 25 k-points, cell with vacuum): from 59 s (6 steps) to 68 s (7 steps) on 16 vCPUs (AMD EPYC), summing to 4.2 min.", "r²SCAN+rVV10 single point with band energies, 8 runs (32 atoms, 9 k-points, cell with vacuum): from 43 s (bands at 14 k-points) to 2.0 min (bands at 45 k-points) on 16 vCPUs (AMD EPYC), summing to 11 min.", "HSE06 single point with band energies, 6 runs (32 atoms): from 84 s (12 k-points, bands at 9 k-points) to 3.4 min (4 k-points, bands at 12 k-points, cell with vacuum) on 32 vCPUs (AMD EPYC), summing to 12 min.", "HSE06 single point, 2 runs (32 atoms): 47 s (12 k-points) and 75 s (4 k-points, cell with vacuum) on 32 vCPUs (AMD EPYC).", "r²SCAN+rVV10+SOC single point with band energies (32 atoms, 8 k-points, bands at 13 k-points, cell with vacuum): 2.6 min on 16 vCPUs (AMD EPYC).", "Together these used 16 vCPU-hours."]}}